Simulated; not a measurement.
{"formula": "C15H12N4S", "space_group": "P-1", "property": "effective masses", "method": {"name": "r²SCAN+rVV10 without spin–orbit coupling or phonons, as the bare bands' conductivity masses, averaged over each edge's carriers at 300 K", "program": "The DFT code and BoltzTraP2 26.3.1"}, "notes": ["A carrier's mass is the harmonic mean over directions.", "The distance to the next band is the least at one k-point, among the states within 0.1 eV of the edge.", "A density-of-states mass gives the effective density of states at 300 K, and can lie under the conductivity mass where a band isn't parabolic.", "Values are capped at 50 mₑ. A heavier mass is only rough, and the interpolation's noise can make it far too light.", "Coordinates of k are in the reciprocal axes of the conventional cell.", "The remaining notes are on the crystal's structure and ground state.", "In a crystal of molecules, the gap in r²SCAN+rVV10 was typically 35 to 45% narrower than by G₀W₀ in our tests."], "values": {"electron_mass_mₑ": 8.2, "electron_masses_by_direction_mₑ": {"at 4° from [10−1]": 4.5, "at 4° from [101]": 7.2, "normal to the ac plane": "over 50"}, "electron_density_of_states_mass_mₑ": 7.9, "effective_density_of_conduction_states_at_300_K_per_cm3": 5.6e+20, "conduction_bottom_at": "zone-boundary point k = (0, 0.5, 0)", "distance_to_the_next_conduction_band_eV": 0.02, "hole_mass_mₑ": 14, "hole_masses_by_direction_mₑ": {"at 5° from c": 7.7, "at 5° from a": 15, "normal to the ac plane": "over 50"}, "hole_density_of_states_mass_mₑ": 10, "effective_density_of_valence_states_at_300_K_per_cm3": 8.1e+20, "valence_top_at": "zone-boundary point k = (0, 0, 0.5)", "distance_to_the_next_valence_band_eV": 0.01}, "structure": {"cell": {"a": 8.442, "b": 9.465, "c": 9.695, "alpha": 70.33, "beta": 90.54, "gamma": 68.06}, "sites": [["C", "2i", 0.0151, 0.3176, 0.295], ["C", "2i", 0.0295, 0.1437, 0.1454], ["C", "2i", 0.0295, 0.806, 0.7447], ["C", "2i", 0.059, 0.6889, 0.3835], ["C", "2i", 0.1244, 0.6614, 0.2591], ["C", "2i", 0.1363, 0.8708, 0.6549], ["C", "2i", 0.1538, 0.5786, 0.5209], ["C", "2i", 0.2626, 0.4388, 0.7651], ["C", "2i", 0.2794, 0.5298, 0.2716], ["C", "2i", 0.3077, 0.4452, 0.5335], ["C", "2i", 0.3592, 0.0347, 0.8473], ["C", "2i", 0.3739, 0.4185, 0.4098], ["C", "2i", 0.4363, 0.0394, 0.3098], ["C", "2i", 0.4771, 0.7889, 0.2539], ["C", "2i", 0.4855, 0.0637, 0.7584], ["H", "2i", 0.0022, 0.9473, 0.8783], ["H", "2i", 0.0595, 0.207, 0.6278], ["H", "2i", 0.058, 0.3874, 0.1999], ["H", "2i", 0.1104, 0.1948, 0.0772], ["H", "2i", 0.0532, 0.7454, 0.1504], ["H", "2i", 0.1195, 0.2551, 0.3893], ["H", "2i", 0.3269, 0.5149, 0.1716], ["H", "2i", 0.3444, 0.0166, 0.382], ["H", "2i", 0.3773, 0.7836, 0.3239], ["H", "2i", 0.4312, 0.7971, 0.1448], ["H", "2i", 0.4649, 0.1453, 0.2951], ["H", "2i", 0.4949, 0.317, 0.4202], ["N", "2i", 0.1289, 0.5703, 0.664], ["N", "2i", 0.2231, 0.9195, 0.5777], ["N", "2i", 0.2535, 0.0119, 0.9155], ["N", "2i", 0.3702, 0.362, 0.6833], ["S", "2i", 0.2891, 0.3863, 0.9479]], "relaxed_in": "r²SCAN+rVV10", "starting_structure": "a measured one from the Crystallography Open Database"}, "ground_state": {"method": "r²SCAN+rVV10", "program": "dft", "energy_above_hull_meV_per_atom": 272, "magnetic_order": "none"}, "notes_on_the_results": {"notes": ["Electrons, whose edge lies at the zone-boundary point k = (0, 0.5, 0): 4.54 mₑ at 4° from [10−1], 7.19 at 4° from [101] and 120 normal to the ac plane, with a harmonic mean of 8.15. Their density-of-states mass, with all bands and valleys, is 7.88 mₑ. At the edge's own wavevector, the next band lies 0.12 eV higher. Among the states within 0.1 eV of the edge, that vertical distance falls to about 0.02 eV.", "Holes, whose edge lies at the zone-boundary point k = (0, 0, 0.5): 7.66 mₑ at 5° from c, 14.6 at 5° from a and 120 normal to the ac plane, with a harmonic mean of 14.5. Their density-of-states mass, with all bands and valleys, is 10.1 mₑ. At the edge's own wavevector, the next band lies 0.08 eV lower. Among the states within 0.1 eV of the edge, that vertical distance falls to about 0.01 eV.", "The remaining notes are on the crystal's structure and ground state.", "Its volume ends 7% smaller than in the measured structure from which it began. The calculation leaves out thermal and zero-point expansion."], "on_the_method": {"known_error": "We have no test on crystals of molecules or on bands as narrow as its electrons' and holes', whose masses depend strongly on the functional, and whose real carriers often hop as small polarons."}}, "run_times": {"this_property": ["r²SCAN+rVV10 single point with band energies, 6 runs (64 atoms, 18 k-points): from 14 s (bands at 1 k-point) to 2.0 min (bands at 320 k-points) on 16 vCPUs, summing to 5.2 min.", "BoltzTraP2, band interpolation and Boltzmann transport (64 atoms, 7 bands, 390 irreducible k-points): 5 s on 4 vCPUs (AMD EPYC).", "Together these used 84 vCPU-minutes."]}}